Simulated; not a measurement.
{"formula": "Sr2NiSi3", "space_group": "Pmm2", "property": "plasma frequency and Fermi velocity", "method": {"name": "r²SCAN", "program": "The DFT code and BoltzTraP2 26.3.1", "known_error": "In our tests on 28 metals, its plasma frequencies missed the measured ones by 13% in the median and were mostly too high, most of all in the magnets Fe and FeSn, at 1.7 and 2.6 times the measured."}, "notes": ["BoltzTraP2 interpolated the bands from 640 irreducible k-points. The sums over the Fermi surface are at 300 K, without spin–orbit coupling. The plasma frequency is Drude's, unscreened. All electrons are taken to have one mean free path λ, which isn't calculated. Correlations that make electrons heavier are left out."], "values": {"plasma_frequency_eV": 3.35, "rms_fermi_velocity_1e5_m_per_s": 5.22, "resistivity_times_mean_free_path_1e-16_ohm_m2": 24.3, "lowest_plasma_frequency_eV": 2.42, "highest_plasma_frequency_eV": 4.16, "resistivity_times_mean_free_path_along_best_axis_1e-16_ohm_m2": 17.3, "resistivity_times_mean_free_path_along_worst_axis_1e-16_ohm_m2": 33.4}, "structure": {"cell": {"a": 3.946, "b": 4.718, "c": 7.142}, "sites": [["Sr", "1a", 0, 0, 0], ["Sr", "1c", 0.5, 0, 0.4905], ["Ni", "1b", 0, 0.5, 0.3282], ["Si", "1b", 0, 0.5, 0.6458], ["Si", "1d", 0.5, 0.5, 0.1742], ["Si", "1d", 0.5, 0.5, 0.8378]], "relaxed_in": "r²SCAN", "starting_structure": "a calculated one from the Alexandria database"}, "ground_state": {"method": "r²SCAN", "program": "dft", "energy_above_hull_meV_per_atom": 23, "magnetic_order": "none"}, "notes_on_the_results": {"notes": ["The plasma frequency is 4.16 eV along a, 3.24 along c and 2.42 along b, with a root mean square of 3.35. On their own k-mesh, these sums have 0.35 states per eV and atom at the Fermi level.", "The resistivity times λ is 17.3 × 10⁻¹⁶ Ω m² along a, 27.8 along c and 33.4 along b, with a harmonic mean of 24.3.", "The remaining notes are on the crystal's structure and ground state.", "Another structure of this formula, one from Alexandria in space group Fmmm, lies 19 meV per atom below the crystal."]}, "run_times": {"this_property": ["r²SCAN single point with band energies (6 atoms, 336 k-points, bands at 105 k-points): 13 s on 4 vCPUs (AMD EPYC).", "r²SCAN single point with band energies, 4 runs (6 atoms, 336 k-points): from 6 s (bands at 264 k-points) to 20 s (bands at 640 k-points) on 16 vCPUs, summing to 44 s.", "BoltzTraP2, band interpolation and Boltzmann transport, 3 runs (6 atoms, 4 bands): from 5 s (105 irreducible k-points) to 5 s (640 irreducible k-points) on 4 vCPUs (AMD EPYC), summing to 15 s.", "Together these used 14 vCPU-minutes."]}}